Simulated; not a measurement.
{"formula": "Ca3WO6", "space_group": "C2/m", "property": "lattice thermal conductivity", "of": {"temperature_K": 300}, "method": {"name": "harmonic phonons by finite displacements in r²SCAN", "program": "Our DFT code for the forces and phonopy 4.13 for the interpolation, with our own scripts for the force constants and sums", "known_error": "In our tests of r²SCAN, 11 of 136 crystals with a measured structure had an imaginary mode, and in 7 crystals whose lowest mode was at 20i to 73i cm⁻¹, VASP's lay within 9 cm⁻¹ of it."}, "notes": ["Wavevectors q are in the reciprocal axes of the conventional cell.", "The values leave out spin–orbit coupling.", "The remaining notes are on the crystal's structure and ground state.", "In a wide-gap oxide of Ti, V, Nb, Ta, Mo or W, the gap in r²SCAN is typically 0 to 15% below the measured edge of absorption, by our tests."], "caution": "Some of these results are doubtful; see the notes after them.", "structure": {"cell": {"a": 9.716, "b": 5.713, "c": 5.663, "beta": 123.69}, "sites": [["Ca", "2a", 0, 0, 0], ["Ca", "4i", 0.2467, 0, 0.7169], ["W", "2d", 0, 0.5, 0.5], ["O", "4i", 0.2813, 0, 0.1568], ["O", "8j", 0.0703, 0.2652, 0.3455]], "relaxed_in": "r²SCAN", "starting_structure": "a calculated one from the Alexandria database"}, "values": {"conductivity_W_per_m_K": null}, "ground_state": {"method": "r²SCAN", "program": "our DFT code", "energy_above_hull_meV_per_atom": 44, "magnetic_order": "none"}, "notes_on_the_results": {"notes": ["No conductivity was calculated, since the Boltzmann equation needs every phonon to be real.", "There are imaginary modes at 3 of the 6 wavevectors that were calculated. The lowest calculated mode is 125i cm⁻¹ at the zone-boundary point q = (1, 0, 0). It has 60% of its kinetic energy on O and 40% on Ca. O moves furthest. So the crystal would distort at 0 K, unless zero-point motion prevents it. Heat can make such a structure stable, which harmonic phonons can't show.", "The remaining notes are on the crystal's structure and ground state.", "The crystal lies 44 meV per atom above another structure of this formula, one from the Materials Project in space group R-3.", "Another structure of this formula, a measured one (COD 1563081) in space group P2_1/c, lies 35 meV per atom below the crystal."]}, "run_times": {"this_property": ["Our DFT code, r²SCAN single point, 87 runs: from 8 s (10 atoms, 4×4×4 k-mesh) to 23 s (20 atoms, 32 k-points) on 4 vCPUs (AMD EPYC), summing to 24 min.", "Our DFT code, r²SCAN DFPT permittivity and Born charges with their ground state (10 atoms, 4×4×4 k-mesh, further k-points of its own for the field's response): 13 s on 16 vCPUs (AMD EPYC).", "phonopy, phonon spectrum and thermal properties from given force constants (10 atoms): 4 s on 4 vCPUs (AMD EPYC).", "phonopy, phonon density of states from given force constants (10 atoms): 3 s on 4 vCPUs (AMD EPYC).", "Together these used 1.7 vCPU-hours."]}}